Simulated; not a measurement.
{"formula": "SmOBr", "space_group": "P4/nmm", "property": "phonon spectrum", "method": {"name": "harmonic phonons by finite displacements in r²SCAN+rVV10", "program": "Our DFT code for the forces and phonopy 4.13 for the interpolation, with our own scripts for the force constants and sums", "known_error": "In our tests of r²SCAN on insulators without moments, the highest optical frequency at Γ, without any longitudinal shift, was typically 1.3% from the measured one (91 crystals) and the entropy at 298 K 1.2% (62), with nine in ten within about 6 and 4%, but one soft polar mode was 30% too low."}, "notes": ["The force constants are from frozen waves at 15 distinct wavevectors, on a superlattice that is at least 22 Å across.", "The LO–TO splitting is from Born charges and ε∞ found by perturbation theory in our DFT code with r²SCAN.", "The optical frequencies at Γ are without the shift of the longitudinal modes.", "The sums over the modes are given whether or not the crystal survives to each temperature, and leave out anharmonicity and thermal expansion.", "The sums also lack the part of the 4f electrons that are held in the core.", "An instability between the calculated wavevectors could be missed, as could a weak one to a uniform strain.", "The Debye temperature is that of a Debye spectrum with the same mean frequency, and can lie far from the usual one, which rests on the sound waves.", "The dispersion's lines are in the reciprocal axes of the conventional cell, and run from Γ up to the wave that doubles the primitive cell. A point with * is interpolated, which is least sure for the lowest branches, and can make a real mode imaginary. At ζ = 0 the longitudinal modes have their shift for that direction.", "Our tests of these vibrations against measurement had no crystal with a partly filled 4f shell in the core.", "The remaining notes are on the crystal's structure and ground state.", "Sm is calculated as trivalent, with its 4f electrons held in the core, so their moment and levels are left out. Its PAW file is pslibrary's, regenerated with an added f projector that was set by agreement with VASP.", "Sm's empty 4f level may really lie below the conduction band, and narrow the gap.", "The gap in r²SCAN+rVV10 is usually too narrow, unless a real 4f level lies inside it."], "values": {"has_imaginary_modes": false, "highest_frequency_cm-1": 592, "optical_frequencies_at_gamma_cm-1": [87, 87, 96, 96, 114, 126, 127, 127, 196, 367, 367, 380, 508, 515, 515], "highest_longitudinal_frequency_at_gamma_cm-1": 573, "frequencies_at_zone_boundary_cm-1": {"Z": [26, 32, 32, 71, 71, 105, 105, 108, 125, 125, 153, 196, 367, 367, 380, 515, 515, 572], "R": [80, 80, 84, 84, 102, 102, 107, 107, 131, 131, 200, 200, 397, 397, 451, 451, 521, 521], "X": [84, 84, 85, 85, 107, 107, 110, 110, 125, 125, 197, 197, 397, 397, 451, 451, 522, 522], "M": [94, 94, 109, 109, 121, 121, 122, 122, 131, 131, 206, 206, 340, 340, 356, 356, 592, 592], "A": [100, 100, 114, 114, 117, 117, 123, 123, 129, 129, 206, 206, 340, 340, 357, 357, 590, 590]}, "dispersion_cm-1": {"(ζ, 0, 0)": {"ζ = 0": [0, 0, 0, 87, 96, 96, 112, 114, 126, 127, 127, 196, 367, 380, 505, 508, 515, 515], "ζ = 1/8*": [22, 30, 48, 88, 95, 97, 106, 115, 125, 135, 139, 191, 374, 379, 484, 506, 511, 530], "ζ = 1/4": [48, 55, 87, 93, 94, 97, 97, 119, 121, 144, 166, 184, 379, 394, 452, 498, 510, 533], "ζ = 3/8*": [73, 73, 90, 90, 99, 99, 109, 115, 123, 137, 188, 190, 383, 421, 421, 477, 516, 528], "ζ = 1/2": [84, 84, 85, 85, 107, 107, 110, 110, 125, 125, 197, 197, 397, 397, 451, 451, 522, 522]}, "(ζ, ζ, 0)": {"ζ = 0": [0, 0, 0, 87, 96, 96, 112, 114, 126, 127, 127, 196, 367, 380, 505, 508, 515, 515], "ζ = 1/8*": [31, 41, 63, 88, 92, 102, 105, 115, 135, 140, 141, 188, 361, 380, 472, 497, 520, 541], "ζ = 1/4": [65, 78, 93, 94, 97, 104, 112, 115, 144, 145, 169, 190, 349, 374, 423, 445, 552, 561], "ζ = 3/8*": [84, 93, 103, 109, 111, 114, 119, 120, 134, 138, 195, 202, 342, 363, 376, 377, 581, 582], "ζ = 1/2": [94, 94, 109, 109, 121, 121, 122, 122, 131, 131, 206, 206, 340, 340, 356, 356, 592, 592]}, "(0, 0, ζ)": {"ζ = 0": [0, 0, 0, 87, 87, 96, 96, 126, 127, 127, 141, 196, 367, 367, 380, 515, 515, 573], "ζ = 1/8*": [10, 12, 12, 83, 83, 99, 99, 123, 126, 126, 144, 196, 367, 367, 380, 515, 515, 573], "ζ = 1/4*": [19, 22, 22, 77, 77, 102, 102, 116, 126, 126, 149, 196, 367, 367, 380, 515, 515, 573], "ζ = 3/8*": [24, 29, 29, 73, 73, 104, 104, 110, 126, 126, 152, 196, 367, 367, 380, 515, 515, 573], "ζ = 1/2": [26, 32, 32, 71, 71, 105, 105, 108, 125, 125, 153, 196, 367, 367, 380, 515, 515, 572]}}, "density_of_states": {"bin_width_cm-1": 40, "percent_of_modes": [2, 6, 33, 15, 9, 1, 0, 0, 2, 11, 4, 3, 3, 6, 3]}, "mean_frequency_cm-1": 228, "mean_frequency_by_element_cm-1": {"Sm": 139, "O": 440, "Br": 104}, "debye_temperature_of_the_mean_frequency_K": 437, "widest_gap_cm-1": 134, "branch_groups": [{"branches": 12, "range_cm-1": [0, 206], "kinetic_energy_percent": {"Br": 50, "Sm": 49}}, {"branches": 6, "range_cm-1": [340, 592], "kinetic_energy_percent": {"O": 97}}], "zero_point_energy_meV_per_atom": 42.4, "vibrational_free_energy_meV_per_atom": {"50 K": 42, "100 K": 38, "200 K": 20, "298 K": -8, "600 K": -133, "1000 K": -357}, "vibrational_entropy_J_per_K_mol_atoms": {"50 K": 3.8, "100 K": 11.3, "200 K": 22.8, "298 K": 31.1, "600 K": 47.2, "1000 K": 59.7}, "isochoric_heat_capacity_J_per_K_mol_atoms": {"50 K": 7.5, "100 K": 13.8, "200 K": 19.4, "298 K": 21.8, "600 K": 24.0, "1000 K": 24.6}, "isochoric_specific_heat_at_298_K_J_per_g_K": 0.266, "mean_on_site_force_constant_N_per_m": {"Sm": 217, "O": 192, "Br": 55}, "rms_displacement_along_one_axis_at_298_K_Å": {"Sm": 0.085, "O": 0.09, "Br": 0.111}, "rms_displacement_along_one_axis_at_0_K_Å": {"Sm": 0.033, "O": 0.053, "Br": 0.047}, "rms_displacement_by_axis_at_298_K_Å": {"Sm": {"c": 0.11, "perpendicular to c": 0.07}, "O": {"c": 0.118, "perpendicular to c": 0.072}, "Br": {"c": 0.114, "perpendicular to c": 0.11}}}, "structure": {"origin_choice": 2, "cell": {"a": 3.94, "c": 7.909}, "sites": [["Sm", "2c", 0.25, 0.25, 0.1479], ["O", "2a", 0.75, 0.25, 0], ["Br", "2c", 0.25, 0.25, 0.6531]], "relaxed_in": "r²SCAN+rVV10", "starting_structure": "a measured one from the Crystallography Open Database"}, "ground_state": {"method": "r²SCAN+rVV10", "program": "our DFT code", "energy_above_hull_meV_per_atom": 0, "magnetic_order_without_4f_moments": "none"}, "notes_on_the_results": {"notes": ["The zone's boundary is listed only where a wave doubles the cell. The softest mode there has 70% of its kinetic energy on Sm and 22% on Br, and moves the atoms mostly along c."]}, "run_times": {"this_property": ["Our DFT code, r²SCAN+rVV10 single point, 32 runs: from 7 s (6 atoms, 64 k-points) to 34 s (24 atoms, 16 k-points) on 4 vCPUs (AMD EPYC), summing to 10 min.", "Our DFT code, r²SCAN+rVV10 single point, 27 runs: from 10 s (24 atoms, 16 k-points) to 32 s (48 atoms, 8 k-points) on 16 vCPUs (AMD EPYC), summing to 11 min.", "Our DFT code, r²SCAN DFPT permittivity and Born charges with their ground state (6 atoms, 64 k-points, 64-point k-mesh for the field's response in a reduced basis, 448-point k-mesh for the sum of the electric susceptibility): 60 s on 4 vCPUs (AMD EPYC).", "phonopy, phonon spectrum and thermal properties from given force constants (6 atoms): 2 s on 4 vCPUs (Intel Xeon).", "phonopy, phonon density of states from given force constants (6 atoms): 2 s on 4 vCPUs (Intel Xeon).", "phonopy, phonon dispersion from given force constants (6 atoms): 1 s on 4 vCPUs (Intel Xeon).", "Together these used 3.6 vCPU-hours."]}}